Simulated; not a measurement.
{"formula": "LiVSi2O6", "space_group": "P2_1/c", "property": "band gap", "method": {"name": "HSE06, without phonons or spin–orbit coupling", "program": "dft", "known_error": "In our tests on seven magnetic oxides of Ti or V, HSE06's gap was 0.9 to 2.2 eV wider than the measured one."}, "notes": ["HSE06's band edges were sought on its k-mesh, at points where the ground state's bands lie at or near their edges, and where its own levels pointed to a narrower gap. So a place that symmetry doesn't fix is usually taken from those bands, and is only rough.", "Excitations within a partly filled d shell can absorb light far below this gap.", "Coordinates of k are in the reciprocal axes of the conventional cell.", "The remaining notes are on the crystal's structure and ground state.", "r²SCAN+U can choose the wrong magnetic order, or give one to a crystal that really has none."], "values": {"band_gap_eV": 3.4, "gap_type": "indirect, but nearly direct", "valence_top_at": "near k = (0.5, 0.25, 0)", "conduction_bottom_at": "Γ", "least_direct_gap_eV": 3.42, "least_direct_gap_at": "Γ", "sizes_of_the_largest_moments_within_atomic_spheres_μB": {"V": 1.5}}, "structure": {"cell": {"a": 9.31, "b": 8.609, "c": 5.281, "beta": 103.14}, "sites": [["Li", "4e", 0.2489, 0.0085, 0.0153], ["V", "4e", 0.2503, 0.6556, 0.018], ["Si", "4e", 0.0491, 0.16, 0.2652], ["Si", "4e", 0.4505, 0.1602, 0.7058], ["O", "4e", 0.1089, 0.2308, 0.0204], ["O", "4e", 0.1202, 0.5095, 0.8058], ["O", "4e", 0.1309, 0.6649, 0.3053], ["O", "4e", 0.369, 0.6632, 0.7268], ["O", "4e", 0.3736, 0.5037, 0.2341], ["O", "4e", 0.3954, 0.2215, 0.4068]], "relaxed_in": "r²SCAN+U (U = 1 eV on V)", "starting_structure": "a measured one from the Crystallography Open Database"}, "ground_state": {"method": "r²SCAN+U", "program": "dft", "energy_above_hull_meV_per_atom": 0, "band_gap_eV": 1.81, "magnetic_order": "antiferromagnetic"}, "run_times": {"this_property": ["HSE06 single point with band energies (40 atoms, 20 k-points, bands at 6 k-points, spin-polarised): 2.2 min on 16 vCPUs (AMD EPYC)."]}}